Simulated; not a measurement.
{"formula": "SrAg2O2", "space_group": "I4_1/amd", "property": "refractive index and optical absorption", "method": {"name": "r²SCAN by independent particles, moved to HSE06's gap, without excitons, local fields, phonons or spin–orbit coupling", "program": "dft", "known_error": "In our tests on 54 crystals with direct gaps over 1.2 eV, it missed the refractive index measured below the gap by 3% on average, while Abbe numbers were about a quarter too high, and absorption near the edge was often only half the measured."}, "notes": ["The onsets share the error of HSE06's gap. In our tests on 80 compounds of Cu or Ag, HSE06 missed the measured gap by 0.35 eV on average, and was usually too narrow.", "The remaining notes are on the crystal's structure and ground state.", "r²SCAN puts Cu's and Ag's filled d levels too high, so such a compound's gap is typically 0.8 to 1.5 eV too narrow, and can close."], "values": {"refractive_index_at_long_wavelengths": 2.26, "electronic_permittivity": 5.12, "refractive_index_at_589_nm": 2.39, "refractive_index_at_589_nm_by_polarisation": {"across c": 2.41, "along c": 2.34}, "birefringence_at_long_wavelengths": 0.037, "birefringence_at_589_nm": 0.076, "abbe_number": null, "onset_of_direct_absorption_at_1_per_μm_eV": 3.23, "onset_above_band_gap_eV": 0.57, "onset_of_direct_absorption_at_10_per_μm_eV": 3.52, "direct_absorption_at_589_nm_per_μm": 0, "efficiency_of_an_ideal_solar_cell_0.5_μm_thick_by_direct_absorption_percent": 2.3}, "structure": {"origin_choice": 2, "cell": {"a": 5.613, "c": 10.589}, "sites": [["Ag", "8c", 0, 0, 0], ["Sr", "4b", 0, 0.25, 0.375], ["O", "8e", 0, 0.25, 0.1464]], "relaxed_in": "r²SCAN", "starting_structure": "a calculated one, made by putting other elements into a structure from the Materials Project or the Crystallography Open Database and relaxing it with the learned potential PET-OMat"}, "ground_state": {"method": "r²SCAN", "program": "dft", "energy_above_hull_meV_per_atom": 49, "magnetic_order": "none"}, "notes_on_the_results": {"notes": ["Every transition is moved up by 0.87 eV, which makes the least direct gap 2.67 eV, as in HSE06. That is also its band gap.", "The transition across r²SCAN's least direct gap, at Γ, is forbidden or nearly so: its Kane energy 2|p|²/m is under 0.01 eV. The first transition at that point whose mean Kane energy is 1 eV or more lies 0.56 eV higher.", "Direct absorption that is under 1 per μm, but can still matter in a thick piece, begins at the least direct gap of 2.67 eV.", "Some polarisation reaches 1 per μm at 3.22 eV, and at 3.66 eV all of them do, a spread of 0.44 eV. By axis, it is first reached at 3.22 eV across c and 3.66 eV along c.", "Up to 10 eV, the mean ε₂, smoothed, has peaks of 5.5 at 4.7 eV and 6.6 at 5.8 eV.", "The mean index rises by 0.1110 from 656 to 486 nm, for an Abbe number of 12.5, which doesn't count, since the crystal absorbs at or near those wavelengths.", "Sunlight (AM1.5G) offers 4.3 mA/cm² above the band gap of 2.67 eV, of which a film 500 nm thick on a mirror, with no reflection at its front, absorbs 1.1. With only the radiative loss of a perfect absorber with that gap, a film's efficiency would be 2.3%.", "The remaining notes are on the crystal's structure and ground state.", "The crystal's relaxation began in space group C2/c with 10 atoms in the primitive cell, and ended within 0.03 Å of the higher symmetry of space group I4_1/amd."]}, "run_times": {"this_property": ["HSE06 single point with band energies (10 atoms, 60 k-points, bands at 4 k-points): 22 s on 16 vCPUs (AMD EPYC).", "r²SCAN single point with independent-particle optics, 2 runs (10 atoms, 5×5×5 k-mesh): 13 s (1 k-point for the optics, 26 empty bands) and 7.8 min (45 empty bands) on 4 vCPUs (AMD EPYC).", "Together these used 38 vCPU-minutes."]}}